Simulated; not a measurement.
{"step": "Zr(Cp)* → Zr* + (Cp)*", "abbreviations": {"Cp": "cyclopentadienyl, C5H5"}, "face": "D0₂₃-ZrAl₃(110)", "about": "Part of a network of reactions for the thermal atomic layer deposition of ZrAl3 on itself. The slab was cut from the crystal at rev-vdW-DF2's lattice (a = 4.007, c = 17.296 Å), and is 8.6 Å thick, with its lowest 57% of atoms held and Al outermost. In rev-vdW-DF2 it had the lowest surface energy of 26 endings of 5 low-index faces that aren't polar, each in its smallest cell, at chemical potentials midway between those of the film's equilibria with its two neighbouring solids. In rev-vdW-DF2's tests of this slab with Cl, CO and an adatom, a finer k-mesh than the energies' moved an energy of adsorption by up to 0.03 eV (1.9%), a wider cell (where the site was the same) by 0.01 eV (0.7%), and more held layers by 0.05 eV (3.6%), where the percentages are of those energies' mean size. The film is taken to be this form of the crystal, though it may grow in another, or be amorphous.", "method": "Plane-wave PAW DFT in our DFT code. rev-vdW-DF2 made the structures and vibrations, from starts that learned potentials proposed, and r²SCAN+rVV10, optB88-vdW and RPBE are single points on those structures. optB88-vdW is close kin to rev-vdW-DF2, so their agreement shows little, and RPBE has no dispersion, so it binds large fragments too weakly. A star marks what is adsorbed. Each fragment is alone in its cell on a clean face, where a film that grows is crowded and rough. Energies are electronic, with no zero-point energy unless they say so. The slab is Al66Zr18, with its lowest 48 atoms held, in a cell of 1.47 nm² by 25 Å, with a dipole correction. Its k-mesh is 2×2 shifted for structures and 3×3 shifted for energies, which are extrapolated from a Gaussian smearing of 0.2 eV. Each energy had a search for lower electronic states. rev-vdW-DF2's also tested for a magnet, and the other methods have spin only where it found one. Wavenumbers are with the slab held still, so by the reduced mass the stretch of a bond to one of its atoms is too low, by up to about half where that atom is much the lighter. Reactants and products are each at their lowest found, and apart, from runs that aren't among those timed here. Atoms count as bonded within 1.22 times the sum of their covalent radii plus 0.1 Å, and hollows of different stacking aren't told apart.", "search": "The learned potential PET-MAD began 32 scans, and refined the lowest, which it also tried at 24 other places. Another learned potential climbed from 32 copies of the lowest tops. DFT tried 2 of the lowest paths, and a lower one may exist. Moves between sites and conformers are taken to be faster than the step. One calculator jumped between all these structures, which is the likely cause of any warning on its trajectory's energy.", "known_errors": ["Against 15 barriers of small molecules on Ru, Rh, Ir and NiAl, derived from measurements (three are those of functionals that match molecular beams, one of them RPBE), the mean absolute error was 0.41 eV (46% of the mean size) in rev-vdW-DF2, 0.50 (55%) in r²SCAN+rVV10, 0.35 (39%) in optB88-vdW and 0.16 (18%) in RPBE. On average rev-vdW-DF2 put the 7 from the gas 0.56 eV (77%) too low, the 5 splittings on the surface 0.29 eV (31%) too low and the 3 recombinations 0.28 eV (22%) too high. In rev-vdW-DF2, 29 differences between them of over 0.2 eV (0.87 on average) were 58% off, and 86% had the right sign. So rev-vdW-DF2 missed our pass mark (0.2 eV and 25%, with differences under 50% off and 85% right in sign). RPBE met it. Trends between faces are barely tested. No measured case had a halogen, a precursor or a large ligand, or was on Mo or a silicide.", "In all 26 whole reactions that were checked against tabulated enthalpies (of metal halides, carbonyls and RuO₄), all four methods put the way from the gaseous precursor to the film too far uphill, by a mean 1.6 to 1.9 eV a molecule (47% to 57% of the mean size). Their spread doesn't show this error, and how it's shared among the steps is unknown.", "A random 162 steps were searched again on PET-MAD alone, about three times as hard and from another seed. In rev-vdW-DF2 its top was over 0.1 eV lower (about 14% of a typical barrier) in 24, and that much higher in 11. Only 10 of the lower ones were converged saddles that lead to the products, and those were at most 0.5 eV lower.", "As a test of the program alone, VASP made r²SCAN+rVV10 single points on the same structures for 1099 steps of smaller fragments without spin. Its barriers differed from our DFT code's by a mean 0.004 eV (0.6% of their mean size), and by at most 0.03."], "outcome": "The top is a saddle that was converged on DFT's forces, with a negative curvature along its mode. DFT relaxations from its two sides gave the structures before and after it. Those could stop at 0.05 eV/Å, so either may be a shelf and no true minimum.", "top_above_the_reactants_eV": {"rev-vdW-DF2": 2.55, "r²SCAN+rVV10": 2.71, "optB88-vdW": 2.5, "RPBE": 2.55, "range": "0.21 eV, 8% of their mean size (0.21 eV without RPBE)"}, "reaction_energy_eV": {"rev-vdW-DF2": 1.97, "r²SCAN+rVV10": 2.06, "optB88-vdW": 1.96, "RPBE": 2.03, "range": "0.10 eV, 5% of their mean size (0.10 eV without RPBE)", "signs": "agree"}, "rates": {"about": "By transition-state theory, at kT/h over the highest in free energy of the top and the two sides, with no tunnelling, diffusion or count of equivalent paths. Where two fragments meet, a constant is per site, and is to be multiplied by both coverages. The adsorbate's atoms vibrate harmonically on a rigid slab, with imaginary modes and those under 50 cm⁻¹ raised to that, which understates the entropy of what is loosely bound.", "°C": [200, 300, 400], "forward": {"rev-vdW-DF2_zero_point_change_to_the_top_eV": -0.06, "rev-vdW-DF2_prefactor_over_the_top_at_300_°C_per_s": "4.4e+12", "log10_rate_constant_per_s": {"rev-vdW-DF2": [-13.9, -9.3, -6.0], "r²SCAN+rVV10": [-15.6, -10.7, -7.2], "optB88-vdW": [-13.4, -8.8, -5.6], "RPBE": [-13.9, -9.2, -5.9], "range": [2.2, 1.9, 1.6], "range_without_RPBE": [2.2, 1.9, 1.6]}}, "backward": {"rev-vdW-DF2_zero_point_change_to_the_top_eV": -0.02, "rev-vdW-DF2_prefactor_over_the_top_at_300_°C_per_s": "4.2e+12", "log10_rate_constant_per_s": {"rev-vdW-DF2": [6.7, 7.8, 8.5], "r²SCAN+rVV10": [5.9, 7.1, 7.9], "optB88-vdW": [7.1, 8.1, 8.8], "RPBE": [7.4, 8.3, 9.0], "range": [1.5, 1.2, 1.1], "range_without_RPBE": [1.2, 1.0, 0.9]}}}, "in_rev-vdW-DF2": {"apart": {"Zr(Cp)*": "Zr to 5 Al", "Zr*": "Zr to 5 Al and 2 Zr", "(Cp)*": "C to 1 Al (×2)"}, "along_the_path": {"before": {"eV_against_the_top_on_the_structures_mesh": -2.55, "parting_Zr1–C6_Å": 2.49, "bonded": "Zr to 5 Al"}, "top": {"eV_against_the_top_on_the_structures_mesh": 0.0, "parting_Zr1–C6_Å": 3.96, "bonded": "Zr to 5 Al and 1 Zr; C to 1 Al"}, "after": {"eV_against_the_top_on_the_structures_mesh": -0.53, "parting_Zr1–C6_Å": 4.96, "bonded": "Zr to 5 Al and 2 Zr; C to 1 Al (×3)"}}, "at_the_top": {"bonds_to_the_slab_Å": {"Zr1–Al(s)": [2.68, 2.79, 2.81, 2.85, 2.88], "Zr1–Zr(s)": [3.81], "C8–Al(s)": [2.16]}, "own_bonds_Å": {"C2–C4": 1.43, "C4–C6": 1.39, "C6–C8": 1.45, "C2–C10": 1.39, "C8–C10": 1.46}, "bader_charge_e": -0.14, "bader_charges_e": {"Zr1": 0.61, "C2": -0.05, "C4": -0.06, "C6": -0.1, "C8": -0.47, "C10": -0.11}, "work_function_eV": {"clean": 4.21, "with_it": 4.01}, "d_band_centre_of_the_bonded_atoms_when_clean_eV": 1.24, "largest_move_of_a_slab_atom_Å": 0.42, "wavenumbers_cm-1": "56i 38 65 92 106 147 155 178 260 580 599 684 709 761 804 810 830 857 967 986 1037 1054 1100 1230 1299 1357 1394 1465 3049 3063 3082 3101 3123", "structure_Å": "Zr1 0.00 0.00 1.14; C2 3.42 3.67 2.87; H3 4.48 3.46 3.00; C4 2.36 2.75 3.09; H5 2.48 1.72 3.42; C6 1.15 3.39 2.83; H7 0.15 2.98 2.95; C8 1.43 4.74 2.37; H9 0.74 5.57 2.52; C10 2.88 4.89 2.49; H11 3.42 5.83 2.41; Zr(s) 1.84 2.07 -1.47; Al(s) -0.06 -0.02 -1.54; Al(s) -2.58 0.48 0.12; Al(s) -0.63 2.49 0.03; Al(s) 0.48 -2.51 -0.17; Al(s) 2.47 -0.48 -0.20; Al(s) 1.33 4.51 0.22"}}, "run_times": ["a search for a fragment's poses with the learned potential PET-MAD (95 atoms): 631 s on 16 vCPUs (AMD EPYC).", "a search for a step's saddles with the learned potential PET-MAD (95 atoms): 1,721 s on 16 vCPUs (Intel Xeon).", "rev-vdW-DF2 search for a saddle and its ends in our DFT code, with the learned potential PET-MAD choosing the steps (95 atoms): 1,021 s on 16 vCPUs (Intel Xeon).", "rev-vdW-DF2 relaxation of a slab in our DFT code (84 atoms): 34 s on 16 vCPUs (Intel Xeon).", "rev-vdW-DF2 single point on a slab in our DFT code, with a search for lower electronic states, 3 runs (84 to 95 atoms): 63 to 482 s each on 16 vCPUs (AMD EPYC, Intel Xeon).", "r²SCAN+rVV10 single point on a slab in our DFT code, with a search for lower electronic states, 2 runs (84 to 95 atoms): 99 to 166 s each on 16 vCPUs (AMD EPYC, Intel Xeon).", "optB88-vdW single point on a slab in our DFT code, with a search for lower electronic states, 2 runs (84 to 95 atoms): 56 to 68 s each on 16 vCPUs (AMD EPYC, Intel Xeon).", "RPBE single point on a slab in our DFT code, with a search for lower electronic states, 2 runs (84 to 95 atoms): 31 to 66 s each on 16 vCPUs (AMD EPYC, Intel Xeon).", "searches for saddles and their ends with a learned potential, and not DFT (95 atoms): 17 s on one shared H100.", "rev-vdW-DF2 force constants of an adsorbate by finite differences in our DFT code, 2 runs (95 atoms): 481 to 626 s each on 16 vCPUs (AMD EPYC, Intel Xeon)."]}